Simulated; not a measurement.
{"formula": "Y5Se4S", "space_group": "I4/mmm", "property": "Bader charges", "method": {"name": "r²SCAN, with Bader's analysis of the density", "program": "our DFT code", "known_error": "In our tests on over 100 crystals, our DFT code's and VASP's mean charges of an element differed by 0.01 e in the median, and by about 0.3 e at most, in perchlorates, where our DFT code's match a calculation with all the electrons."}, "notes": ["Sites are numbered by element in the order of the structure's list, and are given only where an element's atoms differ by 0.05 e or more.", "A Bader charge is not an oxidation state: in a salt it's usually smaller, and in an alloy it also counts how the atoms share the space.", "Our own script averages the atoms' charges, and gives any maximum of the density on a bond between two like atoms of a non-metal or metalloid to those atoms.", "Electrons between the atoms, as in an electride, count as an atom's unless the density has a maximum there."], "structure": {"cell": {"a": 4.027, "c": 28.811}, "sites": [["Y", "2a", 0, 0, 0], ["Y", "4e", 0, 0, 0.2045], ["Y", "4e", 0, 0, 0.4066], ["Se", "4e", 0, 0, 0.1012], ["Se", "4e", 0, 0, 0.3044], ["S", "2b", 0, 0, 0.5]], "relaxed_in": "r²SCAN", "starting_structure": "a calculated one from the Alexandria database"}, "values": {"mean_charges_e": {"Y": 1.68, "Se": -1.65, "S": -1.8}, "charges_of_unlike_sites_e": {"Y1": 1.66, "Y2": 1.66, "Y3": 1.71}, "mean_basin_volumes_Å3": {"Y": 16.1, "Se": 31.2, "S": 28.5}}, "ground_state": {"method": "r²SCAN", "program": "our DFT code", "energy_above_hull_meV_per_atom": 19, "magnetic_order": "none"}, "run_times": {"this_property": ["Our DFT code, r²SCAN single point with Bader charges (10 atoms, 400 k-points): 18 s on 4 vCPUs (AMD EPYC)."]}}